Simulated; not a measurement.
{"formula": "Ag2MgAsS4", "space_group": "I-4", "property": "relaxed structure and formation energy", "method": {"name": "r²SCAN", "program": "dft", "known_error": "On compounds other than oxides and halides in our tests, it missed measured formation enthalpies by 0.06 eV per atom and volumes by 1.6% on average. Its competing phases and elements may have used any of our builds. Put on one zero, their energies agreed within 0.13 meV per atom in nine of ten, but about one magnetic run in fifty ended in another state."}, "notes": ["A learned potential took the relaxation's first steps, and DFT finished it. No distortion of lower symmetry was looked for, except any that an order of spins or orbitals brings, so the crystal may be unstable against one.", "The hull is built from a list of measured and predicted phases of these elements, in the same method. Most of those were relaxed by a learned potential and then loosely by DFT, which in a few left the potential's cell as it was.", "In our tests the cohesive energies of 22 transition metals missed by 0.4 eV per atom on average, and a compound carries its elements' errors in proportion.", "The states at the Fermi level are averaged over about 0.1 eV.", "A label such as Ag1 counts that element's sites, in the structure's order.", "Our list of phases has no other structure of this formula, so none was compared."], "caution": "Some of these results are doubtful; see the notes after them.", "structure": {"cell": {"a": 5.811, "c": 10.971}, "sites": [["Ag", "2a", 0, 0, 0], ["Ag", "2c", 0, 0.5, 0.25], ["Mg", "2b", 0, 0, 0.5], ["As", "2d", 0, 0.5, 0.75], ["S", "8g", 0.2282, 0.2592, 0.6283]], "relaxed_in": "r²SCAN", "before_relaxation": {"source": "a calculated one from the Alexandria database", "space_group": "I-4", "cell": {"a": 5.839, "c": 11.119}, "sites": [["Ag", "2a", 0, 0, 0], ["Ag", "2c", 0, 0.5, 0.25], ["Mg", "2b", 0, 0, 0.5], ["As", "2d", 0, 0.5, 0.75], ["S", "8g", 0.2297, 0.2586, 0.6286]]}}, "values": {"formation_energy_eV_per_atom": -0.415, "energy_above_hull_meV_per_atom": 124, "cohesive_energy_eV_per_atom": 3.18, "band_gap_eV": 0.0, "states_at_fermi_level_per_eV_per_atom": 0.35, "unenhanced_sommerfeld_coefficient_mJ_per_K2_per_mol_of_atoms": 0.82, "density_g_per_cm3": 3.97, "volume_Å3_per_atom": 23.16, "magnetic_order": "ferromagnetic", "kind_of_order_is_decided_in_this_method": false, "net_moment_μB_per_formula_unit": 0.78, "dimensions_of_bonding": 3, "is_polar": false, "nearest_neighbours_Å": {"As–S": 2.34, "Mg–S": 2.45, "Ag–S": 2.54}, "neighbours": {"Ag1": "4 S at 2.54 Å [AgS₄ tetrahedron]", "Ag2": "4 S at 2.56 Å [AgS₄ tetrahedron, angles 106 to 117°]", "Mg": "4 S at 2.45 Å [MgS₄ tetrahedron]", "As": "4 S at 2.34 Å [AsS₄ tetrahedron]", "S": "1 As at 2.34 Å, 1 Mg at 2.45 Å and 2 Ag at 2.54 and 2.56 Å"}, "shortest_distances_of_other_pairs_Å": {"Ag–Ag": 4.0, "Ag–Mg": 4.0}, "lowest_mixture_of_other_formulas": [{"formula": "Ag3AsS4", "space_group": "Pmn2_1", "share_of_atoms": 0.5, "formation_energy_eV_per_atom": -0.151, "structure_is_from": "the Materials Project"}, {"formula": "MgS", "space_group": "Fm-3m", "share_of_atoms": 0.25, "formation_energy_eV_per_atom": -1.677, "structure_is_from": "the Materials Project"}, {"formula": "AgAsS2", "space_group": "R-3", "share_of_atoms": 0.25, "formation_energy_eV_per_atom": -0.177, "structure_is_from": "the Materials Project"}], "energy_above_that_mixture_meV_per_atom": 124}, "notes_on_the_results": {"notes": ["In a separate calculation of its elastic constants at 0 K, a strain lowered the structure's energy, so it came out mechanically unstable. These values are for it undistorted.", "Through its 4 S, each Ag shares corners with 4 Ag (Ag–S–Ag 103°), 4 Mg and 4 As. Through its 4 S, Mg shares corners with 8 Ag and 4 As. Through its 4 S, As shares corners with 8 Ag and 4 Mg.", "The formation energy is relative to fcc Ag, hcp Mg, black As (not its usual form) and orthorhombic S₈.", "The magnetic order is undecided, since no order with opposed spins was tried. DFT often gives a metal weak moments that the real one lacks, so this one's may not be real."]}, "run_times": {"relaxation_and_ground_state": ["The learned potential PET-MAD, first guess at the structure, which DFT may not use (8 atoms): 15 s on 4 vCPUs (AMD EPYC).", "r²SCAN single point, 5 runs (8 atoms): from 14 s (6×6×6 k-mesh, light settings) to 34 s (576 k-points) on 4 vCPUs (Intel Xeon), summing to 1.9 min.", "r²SCAN single point (8 atoms, 576 k-points, spin-polarised): 23 s on 16 vCPUs (Intel Xeon).", "r²SCAN relaxation, 2 runs (8 atoms, 200 k-points): 13 s (5 steps) and 16 s (spin-polarised, 4 steps) on 16 vCPUs (Intel Xeon).", "r²SCAN single point with band energies, 3 runs (8 atoms, 576 k-points, spin-polarised): from 34 s (bands at 15 k-points) to 45 s (bands at 168 k-points) on 16 vCPUs (Intel Xeon), summing to 2.0 min.", "Together these used 55 vCPU-minutes."]}}